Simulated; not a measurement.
{"formula": "V6Mo5Cr", "space_group": "Cmmm", "property": "orbital make-up of the electronic states", "method": {"name": "r²SCAN, with Löwdin's projections of the states", "program": "our DFT code", "known_error": "In our tests on 61 crystals, our DFT code and VASP agreed within 0.05 eV on a centre and 1 point on a share nine times in ten, but another choice of orbitals often changes a share by 10 to 60% of itself, and typically moves a centre by 0.1 eV, or by 0.3 for an early metal's d and 0.7 for a metal's p."}, "notes": ["Our DFT code projects the states on free atoms' orbitals, made orthogonal by Löwdin's method, and our own script averages over energy, so counts and shares are approximate.", "A shell's centre is the mean energy of the middle 80% of its filled states, over all its element's atoms, and its marks are the means around their 10% and 90% points. Its count includes its share of the bonds, so a formally empty shell has one too.", "Energies are from the Fermi level, and states are counted down to −17 eV. A shell may have gaps between its marks, so its centre is a mean and needn't be a level. Weight in a distant band can pull a mark far out, and the centre too.", "Densities of states are of both spins, and are converged to about 5%, except beside narrow peaks and in dips. Those at the Fermi level are averaged over about 0.1 eV, so beside a steep edge they take in its tail.", "The rest of the states lies in shells that aren't named, such as most elements' outer s, or in no orbital, as between the atoms. Most metals' empty p shells aren't projected on, so their neighbours' counts and shares take in part of that weight.", "The remaining notes are on the crystal's structure and ground state.", "r²SCAN puts the magnetic metals Cr, Fe and Co too low in energy beside many of their compounds, so one that has been made can seem unstable, most of all where that element is among its competing phases.", "r²SCAN can give a metal moments that are too large, or that the real one lacks, and can choose the wrong order."], "values": {"filled_shells": {"V 3d": {"electrons_per_atom": 3.9, "centre_eV": -1.67, "lower_mark_eV": -3.5, "upper_mark_eV": -0.4}, "Mo 4d": {"electrons_per_atom": 5.4, "centre_eV": -2.21, "lower_mark_eV": -3.8, "upper_mark_eV": -0.6}, "Cr 3d": {"electrons_per_atom": 5.1, "centre_eV": -1.79, "lower_mark_eV": -3.3, "upper_mark_eV": -0.5}}, "states_at_the_fermi_level_per_eV_per_atom": 0.62, "mean_states_per_eV_per_atom_in_ranges_from_the_fermi_level": {"−1.5 to 0 eV": 1.36, "−0.3 to 0 eV": 0.91, "0 to 0.3 eV": 0.6, "0 to 1.5 eV": 0.69}, "shares_at_the_fermi_level_percent": {"V 3d": 45, "Mo 4d": 27, "Cr 3d": 8, "the rest": 20}, "states_at_the_fermi_level_per_eV_per_atom_of_its_element": {"V 3d": 0.55, "Mo 4d": 0.4, "Cr 3d": 0.59}}, "structure": {"cell": {"a": 4.279, "b": 12.972, "c": 6.086}, "sites": [["V", "4k", 0, 0, 0.2502], ["V", "8n", 0, 0.3337, 0.2512], ["Mo", "2b", 0.5, 0, 0], ["Mo", "4i", 0, 0.1667, 0], ["Mo", "4j", 0, 0.1641, 0.5], ["Cr", "2c", 0.5, 0, 0.5]], "relaxed_in": "r²SCAN", "starting_structure": "a calculated one from the Alexandria database"}, "ground_state": {"method": "r²SCAN", "program": "our DFT code", "energy_above_hull_meV_per_atom": 24, "magnetic_order": "antiferromagnetic"}, "notes_on_the_results": {"notes": ["Within 1.5 eV of the Fermi level the density of states, per eV and atom and averaged over about 0.1 eV, is highest (1.67) at −0.65 eV. It stays above half of that from −2.68 to −0.12 eV, which reaches beyond those 1.5 eV. Within 1.5 eV of the Fermi level it is lowest (0.48) at +0.45 eV."]}, "run_times": {"this_property": ["Our DFT code, r²SCAN single point with density of states (24 atoms, 9×9×9 k-mesh, 16×16×16 k-mesh for the density of states, spin-polarised): 7.4 min on 16 vCPUs (AMD EPYC)."]}}